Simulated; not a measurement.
{"formula": "SrTaO2N", "space_group": "Pmn2_1", "property": "orbital make-up of the electronic states", "method": {"name": "r²SCAN, with Löwdin's projections of the states", "program": "our DFT code", "known_error": "In our tests on 61 crystals, our DFT code and VASP agreed within 0.05 eV on a centre and 1 point on a share nine times in ten, but another choice of orbitals often changes a share by 10 to 60% of itself, and typically moves a centre by 0.1 eV, or by 0.3 for an early metal's d and 0.7 for a metal's p."}, "notes": ["Our DFT code projects the states on free atoms' orbitals, made orthogonal by Löwdin's method, and our own script averages over energy, so counts and shares are approximate.", "A shell's centre is the mean energy of the middle 80% of its filled states, over all its element's atoms, and its marks are the means around their 10% and 90% points. Its count includes its share of the bonds, so a formally empty shell has one too.", "What a shell has below the lowest energy that is counted, as in the 2s bands of N, O and F, is left out, so its count can be short.", "Energies are from the valence-band top, and states are counted down to −12 eV. A shell may have gaps between its marks, so its centre is a mean and needn't be a level. Weight in a distant band can pull a mark far out, and the centre too.", "The shares of the highest filled and the lowest empty state are means over any states that are degenerate with them. Those within 0.3 eV can differ, since a flatter band nearby can outweigh that state.", "The rest of the states lies in shells that aren't named, such as most elements' outer s, or in no orbital, as between the atoms. Most metals' empty p shells aren't projected on, so their neighbours' counts and shares take in part of that weight.", "The empty d shell of Sr is projected on for the shares, and not for the counts.", "The d shell of Sr is wide enough to take in part of the neighbours' states, so its weight in the filled states can be too high.", "These states are calculated without spin–orbit coupling, which would split Ta 5d.", "The remaining notes are on the crystal's structure and ground state.", "The gap in r²SCAN is typically 20 to 30% too narrow, by our tests."], "structure": {"cell": {"a": 7.916, "b": 5.768, "c": 5.748}, "sites": [["Sr", "2a", 0, 0.23, 0], ["Sr", "2a", 0, 0.7669, 0.4982], ["Ta", "4b", 0.2486, 0.2688, 0.493], ["O", "2a", 0, 0.2311, 0.5559], ["O", "2a", 0, 0.7702, 0.9623], ["O", "4b", 0.2262, 0.9979, 0.2665], ["N", "4b", 0.2264, 0.4997, 0.2566]], "relaxed_in": "r²SCAN", "starting_structure": "a calculated one from the Open Quantum Materials Database"}, "values": {"filled_shells": {"Ta 5d": {"electrons_per_atom": 2.5, "centre_eV": -4.35, "lower_mark_eV": -5.9, "upper_mark_eV": -2.0}, "O 2p": {"electrons_per_atom": 5.1, "centre_eV": -3.74, "lower_mark_eV": -5.8, "upper_mark_eV": -1.7}, "N 2p": {"electrons_per_atom": 4.3, "centre_eV": -2.42, "lower_mark_eV": -4.8, "upper_mark_eV": -0.9}}, "shares_within_0.3_eV_of_the_valence_band_top_percent": {"N 2p": 73, "O 2p": 16, "Ta 5d": 6, "Sr 4d": 4, "the rest": 2}, "shares_within_0.3_eV_of_the_conduction_band_bottom_percent": {"Ta 5d": 86, "Sr 4d": 6, "O 2p": 5, "N 2p": 1, "the rest": 1}, "shares_of_the_highest_filled_state_percent": {"N 2p": 77, "O 2p": 13, "Ta 5d": 5, "Sr 4d": 4, "the rest": 1}, "shares_of_the_lowest_empty_state_percent": {"Ta 5d": 90, "Sr 4d": 7, "O 2p": 2}}, "ground_state": {"method": "r²SCAN", "program": "our DFT code", "energy_above_hull_meV_per_atom": 0, "magnetic_order": "none"}, "run_times": {"this_property": ["Our DFT code, r²SCAN single point with density of states, 2 runs (20 atoms, 100 k-points, 700-point k-mesh for the density of states): 61 to 62 s each on 16 vCPUs (AMD EPYC).", "Of these, the runs added for the analysis of the shells (methods run: r²SCAN) used 16 vCPU-minutes.", "Of these, the runs added for the analysis of the band edges (methods run: r²SCAN) used 17 vCPU-minutes.", "A calculation may also rest on runs that weren't added for it."]}}